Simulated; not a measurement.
{"formula": "La3Co4", "space_group": "Immm", "property": "altermagnetism and spin splitting", "method": {"name": "r²SCAN", "program": "dft", "known_error": "Its classing of a given order agreed with a second analysis for all 137 antiferromagnets in our tests, so it is as sure as the calculated order and structure."}, "notes": ["The remaining notes are on the crystal's structure and ground state.", "r²SCAN puts the magnetic metals Cr, Fe and Co too low in energy beside many of their compounds, so one that has been made can seem unstable, most of all where that element is among its competing phases.", "r²SCAN can give a metal moments that are too large, or that the real one lacks, and can choose the wrong order."], "caution": "The crystal's structure or ground state is in some doubt; see the notes after the results.", "values": {"is_altermagnet": false, "largest_spin_moment_within_a_sphere_μB": 1.65}, "structure": {"cell": {"a": 4.017, "b": 4.379, "c": 17.447}, "sites": [["La", "2a", 0, 0, 0], ["La", "4j", 0.5, 0, 0.186], ["Co", "4i", 0, 0, 0.4333], ["Co", "4j", 0.5, 0, 0.3709]], "relaxed_in": "r²SCAN", "starting_structure": "a calculated one from the Alexandria database"}, "ground_state": {"method": "r²SCAN", "program": "dft", "energy_above_hull_meV_per_atom": 91, "magnetic_order": "antiferromagnetic"}, "notes_on_the_results": {"notes": ["In the calculated order, spins are parallel out to 4.02 Å, and opposed in all of the Co1–Co1 pairs at 4.38 Å and in all of the Co2–Co2 pairs at 4.38 Å. An element's sites are numbered as they come in the structure. The real crystal's pattern can be another.", "It isn't an altermagnet, since a translation takes one spin's atoms to the other's, which makes the two spins' bands the same at every k-point. None of the orders that were searched is one.", "The remaining notes are on the crystal's structure and ground state.", "In its magnetic order, a distortion strains the crystal by up to 0.4% and shifts atoms by up to 0.04 Å, which is averaged out in the structure that is given."]}}